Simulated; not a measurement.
{"formula": "BaAg2GeTe4", "space_group": "I222", "property": "plasma frequency and Fermi velocity", "method": {"name": "r²SCAN+rVV10", "program": "The DFT code and BoltzTraP2 26.3.1", "known_error": "In our tests on 28 metals, its plasma frequencies missed the measured ones by 13% in the median and were mostly too high, most of all in the magnets Fe and FeSn, at 1.7 and 2.6 times the measured."}, "notes": ["The remaining notes are on the crystal's structure and ground state.", "r²SCAN+rVV10 puts Cu's and Ag's filled d levels too high, so such a compound's gap is typically 0.6 to 1.1 eV too narrow, and can close."], "caution": "Some of these results are doubtful; see the notes after them.", "structure": {"cell": {"a": 7.521, "b": 7.813, "c": 8.703}, "sites": [["Ag", "4i", 0, 0, 0.3278], ["Ba", "2b", 0.5, 0, 0], ["Ge", "2d", 0, 0.5, 0], ["Te", "8k", 0.1993, 0.3043, 0.1678]], "relaxed_in": "r²SCAN+rVV10", "starting_structure": "a calculated one, made by putting other elements into a structure from the Materials Project or the Crystallography Open Database and relaxing it with the learned potential PET-OMat"}, "values": {"plasma_frequency_eV": null, "rms_fermi_velocity_1e5_m_per_s": null, "resistivity_times_mean_free_path_1e-16_ohm_m2": null}, "ground_state": {"method": "r²SCAN+rVV10", "program": "dft", "energy_above_hull_meV_per_atom": 16, "magnetic_order": "none"}, "notes_on_the_results": {"notes": ["The sums over the Fermi surface are at 300 K, without spin–orbit coupling. The plasma frequency is Drude's, unscreened. All electrons are taken to have one mean free path λ, which isn't calculated. Correlations that make electrons heavier are left out. The figures below failed a check, so they are only a guide, and aren't given as values.", "The plasma frequency is 0.85 eV along a, 0.73 along b and 0.54 along c, with a root mean square of 0.72. The root-mean-square velocity is 3.86 × 10⁵ m/s. On their own k-mesh, these sums have 0.042 states per eV and atom at the Fermi level.", "The resistivity times λ is 300 × 10⁻¹⁶ Ω m² along a, 397 along b and 589 along c, with a harmonic mean of 397.", "These figures fail our check of the slopes at some points, where the interpolated ones are about 6% too shallow."]}, "run_times": {"this_property": ["r²SCAN+rVV10 single point with band energies, 25 runs (8 atoms, 96 k-points): from 15 s (bands at 58 k-points) to 2.1 min (bands at 1,636 k-points) on 16 vCPUs, summing to 31 min.", "BoltzTraP2, band interpolation and Boltzmann transport, 5 runs (8 atoms, 2 bands): from 2 s (58 irreducible k-points) to 28 s (2,471 irreducible k-points) on 4 vCPUs (Intel Xeon), summing to 40 s.", "BoltzTraP2, band interpolation and Boltzmann transport, 2 runs (8 atoms, 2 bands): 2.4 min (6,859 irreducible k-points) and 13 min (14,725 irreducible k-points) on 32 vCPUs (Intel Xeon).", "Together these used 17 vCPU-hours."]}}